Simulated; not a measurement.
{"formula": "Sc2NiIrIn4", "space_group": "Amm2", "property": "optical response and colour of a metal", "method": {"name": "r²SCAN", "program": "dft", "known_error": "In our tests on 21 metals, its reflectance near 633 nm missed the measured one by 4 percentage points in the median, but by 19 to 28 in copper, TiN and AuAl₂, and in an earlier test by 38 in VN."}, "notes": ["The spectrum is that of independent particles, without local fields or spin–orbit coupling. The free electrons' damping isn't calculated, but taken as 0.1 eV. The transitions between bands are smeared by 0.1 eV, and their lifetimes, which would smooth peaks and dips, are left out.", "A reflectance is a flat surface's at normal incidence, and the colour is that of its mirror reflection in daylight. They and ε are means over polarisations. The film is free-standing and has that mean ε, and the sunlight is AM1.5G. The sphere is far smaller than the wavelength, and a value for a range is a mean over photon energy.", "The lowest plasmon is taken as the first energy at which ε₁ rises through zero with an ε₂ under 2, or under 5 if that zero is sharp. The strongest peak of energy loss can lie far higher. Over 8 eV ε₁ often grazes zero, so the plasmon can be many eV wide, and another zero could have counted. Its energy hasn't been tested against measurement."], "values": {"unscreened_plasma_energy_of_free_electrons_eV": 3.81, "least_unscreened_plasma_energy_over_polarisations_eV": 3.39, "polarisation_of_plasmon_and_onset": "along b", "lowest_plasmon_eV": 12.94, "interband_onset_eV": null, "reflectance_percent": {"450 nm": 51, "550 nm": 51, "633 nm": 53, "650 nm": 54}, "permittivity_at_633_nm": {"ε1": 0.06, "ε2": 19}, "interband_ε2": {"0.5 eV": 59, "0.75 eV": 38, "1 eV": 30, "1.25 eV": 27, "1.5 eV": 24, "2 eV": 19, "3 eV": 13, "5 eV": 8.6}, "colour_CIELAB": {"L*": 77, "a*": 2, "b*": 1, "C*": 2}, "sunlight_absorbed_by_an_opaque_piece_percent": 44, "daylight_through_a_10_nm_film_percent": 25, "width_of_hyperbolic_range_eV": 0.0, "absorption_of_a_small_sphere_in_water_um2_per_um3": {"400 to 700 nm": 15, "700 to 1350 nm": 5.5}, "mean_interband_ε2_from_800_to_2500_nm": 33}, "structure": {"cell": {"a": 7.629, "b": 4.163, "c": 9.93}, "sites": [["Sc", "2a", 0, 0, 0], ["Sc", "2b", 0.5, 0, 0.1432], ["Ni", "2a", 0, 0, 0.2833], ["Ir", "2b", 0.5, 0, 0.8459], ["In", "4c", 0.1925, 0, 0.7078], ["In", "4c", 0.2909, 0, 0.427]], "relaxed_in": "r²SCAN", "starting_structure": "a calculated one from the Open Quantum Materials Database"}, "ground_state": {"method": "r²SCAN", "program": "dft", "energy_above_hull_meV_per_atom": 50, "magnetic_order": "none"}, "notes_on_the_results": {"notes": ["The free electrons' plasma energy is 3.81 eV (3.4 along a, 4.3 along b and 3.6 along c). The plasmon is given for light polarised along b, where the crystal conducts best. That polarisation's ε₁ first rises through zero at 2.25 eV, but with an ε₂ of 13 that is too damped to count as a plasmon. The lowest zero that is sharp, or has little loss, is the plasmon at 12.94 eV.", "For light polarised along b, the ε₂ of the transitions between bands is already over 1 at 0.3 eV, the lowest energy that is looked at, so no onset is given. A clear window, in which it stays under 1 just above the plasmon, is looked for only where the plasmon lies under 5 eV.", "At 633 nm, by axis, ε is 3.0 + 22i along a, −2.8 + 16i along b and −0.10 + 20i along c.", "The absorption of a small sphere of it in water has no strong, clear peak between 0.5 and 5 eV, but rises to 63 μm² per μm³ by 5 eV. The sphere's plasmon needs ε₁ near −3.5 and a small ε₂.", "From 1.17 eV to 2.37 eV, ε₁ is negative for one polarisation and positive for another, and that is the widest of several such stretches. But to count as hyperbolic it has to be larger in size than ε₂ in both, and no such range is 0.05 eV wide. Within that stretch it comes nearest at 2.00 eV, where ε is 3.0 + 21i along a, −2.2 + 15i along b and 0.46 + 19i along c."]}, "run_times": {"this_property": ["r²SCAN single point with independent-particle optics (8 atoms, 432 k-points, 216-point k-mesh for the optics, 122 bands, k·p interpolation between the k-points): 1.8 min on 4 vCPUs (AMD EPYC)."]}}